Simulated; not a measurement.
{"material": "AuSn on GaN(000-1)", "family": "contacts to nitride semiconductors", "design": {"semiconductor": "GaN", "face": "(000-1)", "contact": "AuSn"}, "name": "AuSn on GaN(000-1)", "semiconductor": "GaN", "semiconductor_face": "(000-1)", "contact": "AuSn", "contact_structure": "relaxed from COD 1510301", "contact_space_group": "P6_3/mmc", "spin": "none, so any magnetic order is left out", "terminating_element": null, "segregated_element": null, "method": "Periodic cells of alternating semiconductor and contact, each with two interfaces and its own orientation of the contact, which takes the strain. The learned potential PET-MAD chose each cell's endings and arrangement. Our DFT code then relaxed all but the semiconductor's middle in r²SCAN (PAW, 480 eV). A barrier joins r²SCAN's Fermi level to the bulk's HSE06 band edges through the electrostatic potential in that middle, with spin–orbit coupling in the valence edge. It is the named face's, and the interface energy is the mean of that face's and the opposite one's. The interface energy is against the bulk semiconductor and the strained contact, whose strain energy is the learned potential's, at the chemical potentials given, which are in the middle of any range that is left free, and against the pure element for any added atoms. That with no reservoir has each cell at the potentials that favour it least, of those that the two crystals allow. A relaxation has settled once its forces are under 0.12 eV/Å and the next step promises under 0.03 eV, or once they are under 0.35 eV/Å and two steps have gained under 0.03 eV.", "check_against_measurements": {"summary": "This method failed its comparison with measurements on such contacts. Against published electron barriers of 13 contacts on GaN and AlN, it was 1.16 eV off (root mean square), though studies of n-type and p-type layers differ by more than that among themselves. Within one study, the difference between two contacts was 1.00 eV off, which is worse than the 0.42 eV of predicting none. AlGaN₂, BN, most compounds and interface energies are unchecked. That comparison came before the search was made to favour stoichiometric faces, and a rerun of most of its cases was still worse than predicting none. The calculated gaps of GaN and AlN are 3.15 and 5.61 eV, against a measured 3.43 (Liu et al., MRS Proceedings) and 6.02 (Physical Review B 82, 075208, 2010). So these values are this method's, and aren't known to be a real contact's.", "properties": {}}, "notes": ["on this polar face the barrier is rough, as the potential's slope in the semiconductor's middle is followed in a straight line to the face", "every interface is clean and at 0 K; the search lets the outer 3 to 4 Å of each crystal mix, which for a reactive metal can take up most or all of the contact, as that may be only 11 Å thick", "the search is short and can miss the lowest arrangement, and the barriers have no image lowering or band bending", "the k-mesh is shifted to leave out the zone's centre, so states at a band's very edge aren't sampled; a negative barrier means that the Fermi level lies in the band, and its size is rough", "VASP supplied the band edges' small steps from the k-mesh to the true extrema, and the spin–orbit shift", "in choosing the cells, any more or less N than a stoichiometric face has was priced at whichever end of the semiconductor's range of chemical potentials favours it least", "the search could add or remove outer atoms, so the element that meets the contact needn't be the one that usually ends this face"], "electron_barrier_eV": 1.3, "hole_barrier_eV": 1.86, "hse06_band_gap_eV": 3.15, "interface_energy_J_per_m2": 1.31, "interface_energy_with_no_reservoir_J_per_m2": 1.37, "values_are": "means over the cells", "cells_without_a_result": 0, "barrier_standard_error_eV": 0.19, "barrier_standard_error_is": "from the 0.27 eV by which such a contact's cells usually scatter", "chemical_potentials_against_the_elements_eV": {"Ga": -0.65, "N": -0.65, "Au": -0.19, "Sn": -0.19}, "cells": [{"contact_face": "(0001)", "contact_strains_percent": [-3.1, -3.1], "area_angstrom2": 61.6, "formula": "Au16Ga63N63Sn20", "electron_barrier_eV": 1.31, "hole_barrier_eV": 1.84, "interface_energy_J_per_m2": 1.18, "rough_electron_barrier_at_the_opposite_face_eV": 1.02, "k_mesh": [4, 4, 1], "largest_force_eV_per_angstrom": 0.066, "relaxation_settled": true, "thickest_mixed_layer_angstrom": 0.0, "contact_atoms": 36, "contact_atoms_over_3.6_angstrom_from_the_semiconductors": 22, "structure_from_the_learned_potential": {"lattice_angstrom": [[6.377, 5.523, 0.0], [-7.971, 2.761, 0.0], [-2.056, -0.659, 37.394]], "species": ["Sn", "Sn", "Sn", "Sn", "Au", "Au", "Sn", "Au", "Au", "Sn", "Sn", "Sn", "Ga", "Ga", "Ga", "Ga", "Ga", "Ga", "Ga", "N", "N", "N", "N", "N", "N", "N", "Ga", "Ga", "Ga", "Ga", "Ga", "Ga", "Ga", "N", "N", "N", "N", "N", "N", "N", "Ga", "Ga", "Ga", "Ga", "Ga", "Ga", "Ga", "N", "N", "N", "N", "N", "N", "N", "Ga", "Ga", "Ga", "Ga", "Ga", "Ga", "Ga", "N", "N", "N", "N", "N", "N", "N", "Ga", "Ga", "Ga", "Ga", "Ga", "Ga", "Ga", "N", "N", "N", "N", "N", "N", "N", "Ga", "Ga", "Ga", "Ga", "Ga", "Ga", "Ga", "N", "N", "N", "N", "N", "N", "N", "Ga", "Ga", "Ga", "Ga", "Ga", "Ga", "Ga", "N", "N", "N", "N", "N", "N", "N", "Ga", "Ga", "Ga", "Ga", "Ga", "Ga", "Ga", "N", "N", "N", "N", "N", "N", "N", "Ga", "Ga", "Ga", "Ga", "Ga", "Ga", "Ga", "N", "N", "N", "N", "N", "N", "N", "Sn", "Sn", "Sn", "Sn", "Au", "Au", "Au", "Au", "Sn", "Sn", "Sn", "Sn", "Au", "Au", "Au", "Au", "Sn", "Sn", "Sn", "Sn", "Au", "Au", "Au", "Au"], "cartesian_positions_angstrom": [[1.655, 2.676, -16.154], [0.712, 6.79, -16.034], [4.878, 5.41, -15.996], [-2.31, 4.318, -15.889], [-3.09, 1.891, -14.837], [1.758, 2.639, -13.441], [-3.025, 5.872, -13.384], [-0.126, 5.611, -13.355], [-0.145, 0.06, -13.345], [-5.252, 2.787, -13.293], [2.664, 5.239, -13.26], [-1.003, 2.814, -13.254], [1.616, 2.75, -10.81], [-0.012, 0.003, -10.756], [0.0, 5.522, -10.748], [-3.182, 5.517, -10.681], [3.18, 5.511, -10.653], [-1.584, 2.762, -10.656], [-4.79, 2.747, -10.645], [-1.582, 6.449, -10.069], [0.034, 3.688, -10.07], [-6.4, 3.686, -10.066], [-1.598, 0.908, -10.051], [-3.189, 3.676, -10.052], [3.189, 3.658, -10.047], [1.578, 6.432, -10.027], [0.016, 3.683, -8.104], [-1.587, 6.444, -8.099], [-6.388, 3.687, -8.101], [3.184, 3.669, -8.088], [-1.592, 0.91, -8.082], [1.586, 6.436, -8.071], [-3.187, 3.679, -8.076], [-1.586, 2.758, -7.476], [-4.79, 2.763, -7.47], [-3.183, 5.522, -7.469], [3.186, 5.514, -7.465], [0.001, -0.006, -7.464], [-0.006, 5.516, -7.459], [1.593, 2.756, -7.46], [-4.784, 2.763, -5.503], [-3.186, 5.523, -5.504], [-1.59, 2.76, -5.507], [-0.002, 5.519, -5.5], [0.002, -0.002, -5.502], [1.594, 2.76, -5.501], [3.188, 5.52, -5.501], [-6.378, 3.68, -4.874], [3.189, 3.679, -4.875], [-3.186, 3.68, -4.88], [-1.594, 6.442, -4.874], [-1.594, 0.919, -4.877], [0.0, 3.679, -4.874], [1.593, 6.443, -4.877], [-6.377, 3.682, -2.917], [3.188, 3.682, -2.917], [-3.188, 3.682, -2.917], [-1.594, 6.443, -2.917], [-1.594, 0.92, -2.917], [0.0, 3.682, -2.917], [1.594, 6.443, -2.917], [-4.783, 2.761, -2.277], [-3.188, 5.522, -2.277], [-1.594, 2.761, -2.277], [0.0, 5.522, -2.277], [0.0, 0.0, -2.277], [1.594, 2.761, -2.277], [3.188, 5.522, -2.277], [-4.783, 2.761, -0.32], [-3.188, 5.522, -0.32], [-1.594, 2.761, -0.32], [0.0, 5.522, -0.32], [0.0, 0.0, -0.32], [1.594, 2.761, -0.32], [3.188, 5.522, -0.32], [-6.377, 3.682, 0.32], [3.188, 3.682, 0.32], [-3.188, 3.682, 0.32], [-1.594, 6.443, 0.32], [-1.594, 0.92, 0.32], [0.0, 3.682, 0.32], [1.594, 6.443, 0.32], [-6.377, 3.682, 2.277], [3.188, 3.682, 2.277], [-3.188, 3.682, 2.277], [-1.594, 6.443, 2.277], [-1.594, 0.92, 2.277], [0.0, 3.682, 2.277], [1.594, 6.443, 2.277], [-4.783, 2.761, 2.917], [-3.188, 5.522, 2.917], [-1.594, 2.761, 2.917], [0.0, 5.522, 2.917], [0.0, 0.0, 2.917], [1.594, 2.761, 2.917], [3.188, 5.522, 2.917], [-4.784, 2.766, 4.866], [-3.189, 5.526, 4.865], [-1.592, 2.765, 4.866], [0.001, 5.523, 4.866], [0.002, 0.004, 4.866], [1.595, 2.764, 4.865], [3.188, 5.524, 4.866], [-6.377, 3.689, 5.514], [3.186, 3.682, 5.513], [-3.188, 3.685, 5.504], [-1.594, 6.444, 5.504], [-1.595, 0.923, 5.502], [0.004, 3.682, 5.515], [1.593, 6.446, 5.504], [1.592, 6.447, 7.449], [-1.594, 6.444, 7.45], [-3.189, 3.688, 7.451], [-1.595, 0.926, 7.448], [3.187, 3.681, 7.462], [-6.38, 3.694, 7.464], [0.006, 3.682, 7.466], [-1.598, 8.286, 8.084], [3.186, 5.524, 8.086], [-1.596, 2.768, 8.09], [-3.188, 5.526, 8.097], [-4.788, 2.765, 8.087], [0.002, 5.524, 8.093], [1.599, 2.768, 8.146], [6.342, 5.513, 10.029], [3.205, 5.538, 10.028], [-1.619, 2.758, 10.039], [0.0, 5.539, 10.039], [-4.779, 2.774, 10.031], [-3.161, 5.513, 10.048], [1.607, 2.777, 10.114], [-1.6, 0.931, 10.661], [-1.579, 6.444, 10.678], [1.605, 6.446, 10.657], [-3.206, 3.687, 10.679], [-6.399, 3.672, 10.682], [-0.012, 3.692, 10.695], [3.223, 3.707, 10.72], [-6.594, 3.362, 12.783], [-0.396, 3.791, 12.808], [3.751, 3.867, 12.82], [1.741, 6.489, 12.817], [-1.544, 1.125, 12.899], [-3.479, 3.611, 12.881], [-1.435, 6.36, 12.946], [1.717, 2.791, 14.296], [-0.799, 1.812, 15.447], [-4.229, 3.524, 15.463], [-1.284, 6.245, 15.637], [2.632, 4.875, 15.859], [1.982, 2.356, 17.033], [-1.956, 3.869, 16.894], [5.082, 5.189, 17.035], [1.097, 6.884, 16.83], [-3.59, 5.652, 18.456], [0.358, 4.298, 18.368], [-6.88, 2.964, 18.541], [-2.856, 1.59, 18.496], [1.955, 2.55, 19.963], [-2.033, 3.821, 19.98], [5.127, 5.247, 19.993], [1.072, 6.541, 19.781]]}, "structure_relaxed_in_r2scan": {"lattice_angstrom": [[6.377, 5.523, 0.0], [-7.971, 2.761, 0.0], [-1.911, -0.707, 37.36]], "species": ["Sn", "Sn", "Sn", "Sn", "Au", "Au", "Sn", "Au", "Au", "Sn", "Sn", "Sn", "Ga", "Ga", "Ga", "Ga", "Ga", "Ga", "Ga", "N", "N", "N", "N", "N", "N", "N", "Ga", "Ga", "Ga", "Ga", "Ga", "Ga", "Ga", "N", "N", "N", "N", "N", "N", "N", "Ga", "Ga", "Ga", "Ga", "Ga", "Ga", "Ga", "N", "N", "N", "N", "N", "N", "N", "Ga", "Ga", "Ga", "Ga", "Ga", "Ga", "Ga", "N", "N", "N", "N", "N", "N", "N", "Ga", "Ga", "Ga", "Ga", "Ga", "Ga", "Ga", "N", "N", "N", "N", "N", "N", "N", "Ga", "Ga", "Ga", "Ga", "Ga", "Ga", "Ga", "N", "N", "N", "N", "N", "N", "N", "Ga", "Ga", "Ga", "Ga", "Ga", "Ga", "Ga", "N", "N", "N", "N", "N", "N", "N", "Ga", "Ga", "Ga", "Ga", "Ga", "Ga", "Ga", "N", "N", "N", "N", "N", "N", "N", "Ga", "Ga", "Ga", "Ga", "Ga", "Ga", "Ga", "N", "N", "N", "N", "N", "N", "N", "Sn", "Sn", "Sn", "Sn", "Au", "Au", "Au", "Au", "Sn", "Sn", "Sn", "Sn", "Au", "Au", "Au", "Au", "Sn", "Sn", "Sn", "Sn", "Au", "Au", "Au", "Au"], "cartesian_positions_angstrom": [[1.604, 2.774, -16.1], [0.688, 6.94, -16.05], [4.763, 5.451, -16.036], [-2.385, 4.386, -15.924], [-3.126, 1.966, -14.863], [1.789, 2.672, -13.384], [-2.992, 5.824, -13.37], [-0.102, 5.551, -13.312], [-0.158, 0.024, -13.295], [-5.299, 2.772, -13.313], [2.708, 5.28, -13.3], [-0.997, 2.764, -13.298], [1.621, 2.755, -10.801], [-0.012, 0.002, -10.714], [0.013, 5.514, -10.706], [-3.181, 5.514, -10.703], [3.199, 5.51, -10.688], [-1.587, 2.759, -10.718], [-4.786, 2.744, -10.675], [-1.575, 6.444, -10.065], [0.029, 3.68, -10.068], [-6.391, 3.683, -10.068], [-1.596, 0.915, -10.045], [-3.187, 3.674, -10.061], [3.199, 3.665, -10.045], [1.596, 6.43, -10.034], [0.015, 3.678, -8.11], [-1.585, 6.442, -8.097], [-6.382, 3.685, -8.106], [3.19, 3.673, -8.097], [-1.594, 0.916, -8.089], [1.595, 6.437, -8.081], [-3.183, 3.68, -8.095], [-1.586, 2.761, -7.47], [-4.783, 2.763, -7.468], [-3.18, 5.521, -7.467], [3.19, 5.516, -7.458], [0.003, -0.003, -7.463], [0.001, 5.516, -7.46], [1.598, 2.756, -7.46], [-4.782, 2.762, -5.508], [-3.185, 5.521, -5.508], [-1.591, 2.761, -5.51], [0.0, 5.519, -5.504], [0.002, -0.002, -5.506], [1.596, 2.759, -5.505], [3.19, 5.52, -5.503], [-6.376, 3.68, -4.872], [3.191, 3.679, -4.873], [-3.186, 3.68, -4.876], [-1.593, 6.442, -4.872], [-1.592, 0.92, -4.874], [0.002, 3.679, -4.872], [1.595, 6.442, -4.874], [-6.377, 3.682, -2.917], [3.188, 3.682, -2.917], [-3.188, 3.682, -2.917], [-1.594, 6.443, -2.917], [-1.594, 0.92, -2.917], [0.0, 3.682, -2.917], [1.594, 6.443, -2.917], [-4.783, 2.761, -2.277], [-3.188, 5.522, -2.277], [-1.594, 2.761, -2.277], [0.0, 5.522, -2.277], [0.0, 0.0, -2.277], [1.594, 2.761, -2.277], [3.188, 5.522, -2.277], [-4.783, 2.761, -0.32], [-3.188, 5.522, -0.32], [-1.594, 2.761, -0.32], [0.0, 5.522, -0.32], [0.0, 0.0, -0.32], [1.594, 2.761, -0.32], [3.188, 5.522, -0.32], [-6.377, 3.682, 0.32], [3.188, 3.682, 0.32], [-3.188, 3.682, 0.32], [-1.594, 6.443, 0.32], [-1.594, 0.92, 0.32], [0.0, 3.682, 0.32], [1.594, 6.443, 0.32], [-6.377, 3.682, 2.277], [3.188, 3.682, 2.277], [-3.188, 3.682, 2.277], [-1.594, 6.443, 2.277], [-1.594, 0.92, 2.277], [0.0, 3.682, 2.277], [1.594, 6.443, 2.277], [-4.783, 2.761, 2.917], [-3.188, 5.522, 2.917], [-1.594, 2.761, 2.917], [0.0, 5.522, 2.917], [0.0, 0.0, 2.917], [1.594, 2.761, 2.917], [3.188, 5.522, 2.917], [-4.788, 2.762, 4.87], [-3.193, 5.522, 4.87], [-1.596, 2.761, 4.871], [-0.003, 5.518, 4.87], [-0.002, -0.0, 4.871], [1.59, 2.761, 4.868], [3.184, 5.52, 4.87], [-6.381, 3.686, 5.514], [3.182, 3.679, 5.512], [-3.193, 3.681, 5.504], [-1.596, 6.441, 5.503], [-1.599, 0.919, 5.502], [-0.0, 3.679, 5.515], [1.59, 6.443, 5.504], [1.584, 6.439, 7.455], [-1.598, 6.439, 7.455], [-3.199, 3.68, 7.455], [-1.604, 0.918, 7.454], [3.175, 3.674, 7.468], [-6.388, 3.691, 7.47], [-0.001, 3.675, 7.473], [-1.604, 8.28, 8.081], [3.177, 5.516, 8.087], [-1.605, 2.761, 8.086], [-3.194, 5.521, 8.089], [-4.798, 2.758, 8.088], [-0.003, 5.517, 8.099], [1.589, 2.762, 8.154], [6.332, 5.507, 10.034], [3.195, 5.52, 10.038], [-1.638, 2.744, 10.041], [-0.011, 5.527, 10.054], [-4.797, 2.763, 10.039], [-3.171, 5.501, 10.043], [1.583, 2.77, 10.136], [-1.611, 0.918, 10.639], [-1.593, 6.441, 10.659], [1.599, 6.435, 10.676], [-3.223, 3.678, 10.659], [-6.416, 3.665, 10.693], [-0.043, 3.682, 10.714], [3.212, 3.686, 10.726], [-6.597, 3.4, 12.81], [-0.538, 3.774, 12.819], [3.756, 3.744, 12.83], [1.759, 6.478, 12.841], [-1.603, 1.061, 12.878], [-3.562, 3.627, 12.87], [-1.41, 6.403, 12.909], [1.592, 2.88, 14.288], [-0.851, 1.828, 15.395], [-4.258, 3.52, 15.474], [-1.259, 6.241, 15.596], [2.709, 4.905, 15.794], [2.062, 2.395, 16.981], [-1.966, 3.886, 16.876], [5.147, 5.216, 17.028], [1.114, 6.843, 16.834], [-3.52, 5.702, 18.474], [0.422, 4.301, 18.331], [-6.847, 3.0, 18.538], [-2.751, 1.645, 18.551], [2.013, 2.54, 19.88], [-1.918, 3.907, 19.971], [5.174, 5.307, 19.996], [1.168, 6.586, 19.716]]}}, {"contact_face": "(10-10)", "contact_strains_percent": [-1.5, -2.4], "area_angstrom2": 70.4, "formula": "Au26Ga72N72Sn25", "electron_barrier_eV": 1.28, "hole_barrier_eV": 1.87, "interface_energy_J_per_m2": 1.44, "rough_electron_barrier_at_the_opposite_face_eV": 1.1, "k_mesh": [6, 2, 1], "largest_force_eV_per_angstrom": 0.068, "relaxation_settled": true, "thickest_mixed_layer_angstrom": 0.0, "contact_atoms": 51, "contact_atoms_over_3.6_angstrom_from_the_semiconductors": 36, "structure_from_the_learned_potential": {"lattice_angstrom": [[4.783, 2.761, 0.0], [-6.377, 11.045, 0.0], [1.187, -2.562, 40.006]], "species": ["Sn", "Sn", "Sn", "Sn", "Sn", "Sn", "Au", "Au", "Au", "Au", "Au", "Au", "Au", "Ga", "Ga", "Ga", "Ga", "Ga", "Ga", "Ga", "Ga", "N", "N", "N", "N", "N", "N", "N", "N", "Ga", "Ga", "Ga", "Ga", "Ga", "Ga", "Ga", "Ga", "N", "N", "N", "N", "N", "N", "N", "N", "Ga", "Ga", "Ga", "Ga", "Ga", "Ga", "Ga", "Ga", "N", "N", "N", "N", "N", "N", "N", "N", "Ga", "Ga", "Ga", "Ga", "Ga", "Ga", "Ga", "Ga", "N", "N", "N", "N", "N", "N", "N", "N", "Ga", "Ga", "Ga", "Ga", "Ga", "Ga", "Ga", "Ga", "N", "N", "N", "N", "N", "N", "N", "N", "Ga", "Ga", "Ga", "Ga", "Ga", "Ga", "Ga", "Ga", "N", "N", "N", "N", "N", "N", "N", "N", "Ga", "Ga", "Ga", "Ga", "Ga", "Ga", "Ga", "Ga", "N", "N", "N", "N", "N", "N", "N", "N", "Ga", "Ga", "Ga", "Ga", "Ga", "Ga", "Ga", "Ga", "N", "N", "N", "N", "N", "N", "N", "N", "Ga", "Ga", "Ga", "Ga", "Ga", "Ga", "Ga", "Ga", "N", "N", "N", "N", "N", "N", "N", "N", "Au", "Sn", "Sn", "Sn", "Sn", "Sn", "Sn", "Sn", "Au", "Au", "Au", "Au", "Au", "Au", "Sn", "Sn", "Sn", "Sn", "Sn", "Sn", "Au", "Au", "Au", "Au", "Au", "Au", "Sn", "Sn", "Sn", "Sn", "Sn", "Sn", "Au", "Au", "Au", "Au", "Au", "Au"], "cartesian_positions_angstrom": [[-4.932, 11.377, -15.723], [-0.716, 4.149, -15.787], [-2.766, 7.674, -15.701], [0.738, 7.422, -14.656], [-1.348, 10.803, -14.354], [2.709, 3.542, -14.319], [-1.345, 13.398, -13.257], [2.755, 6.119, -13.259], [0.091, 5.146, -13.238], [-3.6, 11.719, -13.166], [-1.643, 8.11, -13.196], [0.548, 2.372, -12.942], [0.736, 9.647, -12.928], [-3.194, 11.046, -10.739], [0.001, 5.525, -10.731], [-1.587, 2.786, -10.762], [-6.359, 11.024, -10.728], [-3.209, 5.577, -10.714], [-4.738, 8.22, -10.717], [-1.588, 8.277, -10.681], [1.571, 2.744, -10.622], [3.186, 3.68, -10.126], [1.593, 6.475, -10.102], [-1.562, 11.928, -10.106], [-1.591, 6.431, -10.056], [-3.191, 9.212, -10.078], [-4.782, 11.948, -10.018], [-0.009, 3.692, -10.024], [-0.019, 9.182, -9.969], [1.594, 6.45, -8.109], [-1.586, 11.951, -8.11], [3.19, 3.682, -8.112], [-1.594, 6.436, -8.082], [-3.191, 9.204, -8.093], [-4.78, 11.955, -8.065], [-0.005, 3.686, -8.07], [-0.003, 9.196, -8.033], [-1.603, 13.795, -7.484], [3.181, 5.516, -7.481], [1.599, 2.762, -7.475], [-3.182, 5.514, -7.456], [0.006, 5.528, -7.467], [-3.179, 11.041, -7.47], [-4.781, 8.287, -7.462], [-1.608, 8.275, -7.456], [-4.782, 8.288, -5.498], [-3.184, 11.044, -5.504], [-3.184, 5.517, -5.495], [-1.599, 8.28, -5.495], [-1.596, 2.758, -5.509], [0.003, 5.525, -5.502], [-0.004, -0.004, -5.511], [1.597, 2.762, -5.506], [-1.595, 11.966, -4.876], [-4.785, 11.963, -4.885], [0.0, 9.204, -4.879], [-3.189, 9.205, -4.873], [1.597, 6.438, -4.874], [-1.593, 6.44, -4.873], [3.189, 3.68, -4.88], [-0.001, 3.68, -4.883], [-1.594, 11.965, -2.917], [-4.783, 11.965, -2.917], [0.0, 9.204, -2.917], [-3.188, 9.204, -2.917], [1.594, 6.443, -2.917], [-1.594, 6.443, -2.917], [3.188, 3.682, -2.917], [0.0, 3.682, -2.917], [-4.783, 8.284, -2.277], [-3.188, 11.045, -2.277], [-3.188, 5.522, -2.277], [-1.594, 8.284, -2.277], [-1.594, 2.761, -2.277], [0.0, 5.522, -2.277], [0.0, 0.0, -2.277], [1.594, 2.761, -2.277], [-4.783, 8.284, -0.32], [-3.188, 11.045, -0.32], [-3.188, 5.522, -0.32], [-1.594, 8.284, -0.32], [-1.594, 2.761, -0.32], [0.0, 5.522, -0.32], [0.0, 0.0, -0.32], [1.594, 2.761, -0.32], [-1.594, 11.965, 0.32], [-4.783, 11.965, 0.32], [0.0, 9.204, 0.32], [-3.188, 9.204, 0.32], [1.594, 6.443, 0.32], [-1.594, 6.443, 0.32], [3.188, 3.682, 0.32], [0.0, 3.682, 0.32], [-1.594, 11.965, 2.277], [-4.783, 11.965, 2.277], [0.0, 9.204, 2.277], [-3.188, 9.204, 2.277], [1.594, 6.443, 2.277], [-1.594, 6.443, 2.277], [3.188, 3.682, 2.277], [0.0, 3.682, 2.277], [-4.783, 8.284, 2.917], [-3.188, 11.045, 2.917], [-3.188, 5.522, 2.917], [-1.594, 8.284, 2.917], [-1.594, 2.761, 2.917], [0.0, 5.522, 2.917], [0.0, 0.0, 2.917], [1.594, 2.761, 2.917], [-4.781, 8.287, 4.865], [-3.187, 11.047, 4.865], [-3.188, 5.526, 4.866], [-1.593, 8.286, 4.866], [-1.594, 2.764, 4.865], [-0.0, 5.527, 4.867], [0.002, 0.003, 4.865], [1.595, 2.765, 4.864], [-1.593, 11.967, 5.506], [-4.781, 11.97, 5.506], [-0.0, 9.206, 5.511], [-3.187, 9.205, 5.51], [1.594, 6.446, 5.512], [-1.596, 6.446, 5.516], [3.189, 3.685, 5.507], [-0.001, 3.685, 5.508], [1.597, 0.922, 7.453], [3.19, 3.687, 7.452], [-3.187, 9.208, 7.457], [-1.59, 11.968, 7.454], [-0.002, 9.209, 7.458], [-0.001, 3.686, 7.453], [-1.597, 6.449, 7.465], [1.593, 6.448, 7.459], [-3.186, 11.047, 8.093], [0.0, 0.005, 8.087], [-4.777, 8.284, 8.102], [1.593, 2.766, 8.095], [-1.593, 8.29, 8.115], [-1.595, 2.767, 8.101], [-3.194, 5.527, 8.111], [-0.002, 5.525, 8.106], [-3.168, 11.055, 10.043], [4.786, 2.752, 10.035], [-4.787, 8.302, 10.052], [1.602, 2.766, 10.039], [-1.597, 8.304, 10.064], [3.188, 5.524, 10.048], [1.576, 8.291, 10.058], [0.003, 5.527, 10.049], [-1.591, 11.972, 10.662], [-4.775, 11.965, 10.656], [-3.186, 9.217, 10.701], [3.195, 3.684, 10.673], [0.003, 3.683, 10.699], [-0.01, 9.218, 10.727], [1.593, 6.449, 10.687], [-1.601, 6.455, 10.678], [-1.517, 11.994, 12.869], [1.556, 0.943, 12.827], [-3.272, 9.282, 12.906], [-0.04, 3.632, 12.9], [-1.613, 6.297, 12.843], [3.232, 3.618, 12.881], [0.025, 9.382, 12.922], [1.608, 6.38, 12.904], [-3.182, 11.303, 15.182], [-5.617, 9.909, 15.474], [0.583, 4.036, 15.604], [-1.4, 8.063, 15.026], [3.265, 3.362, 15.729], [1.243, 6.781, 15.705], [0.915, 1.505, 16.584], [-1.48, 5.593, 16.449], [-3.511, 8.694, 16.697], [2.001, 4.815, 17.886], [-0.124, 8.658, 17.521], [-2.276, 12.028, 17.838], [-0.407, 6.124, 19.013], [-2.403, 9.53, 19.123], [1.841, 2.177, 19.145], [-2.736, 4.642, 19.062], [-4.847, 8.231, 19.363], [-0.54, 0.798, 19.164], [-0.433, 3.468, 20.285], [-2.588, 7.063, 20.556], [-4.679, 10.745, 20.545], [0.776, 6.629, 21.559], [-1.329, 10.223, 21.768], [2.977, 2.878, 21.66], [-1.417, 7.7, 23.128], [-3.574, 11.423, 23.109], [0.692, 4.103, 22.885], [-3.811, 6.289, 23.008], [-5.975, 10.036, 23.019], [-1.694, 2.719, 22.722]]}, "structure_relaxed_in_r2scan": {"lattice_angstrom": [[4.783, 2.761, 0.0], [-6.377, 11.045, 0.0], [1.163, -2.507, 40.029]], "species": ["Sn", "Sn", "Sn", "Sn", "Sn", "Sn", "Au", "Au", "Au", "Au", "Au", "Au", "Au", "Ga", "Ga", "Ga", "Ga", "Ga", "Ga", "Ga", "Ga", "N", "N", "N", "N", "N", "N", "N", "N", "Ga", "Ga", "Ga", "Ga", "Ga", "Ga", "Ga", "Ga", "N", "N", "N", "N", "N", "N", "N", "N", "Ga", "Ga", "Ga", "Ga", "Ga", "Ga", "Ga", "Ga", "N", "N", "N", "N", "N", "N", "N", "N", "Ga", "Ga", "Ga", "Ga", "Ga", "Ga", "Ga", "Ga", "N", "N", "N", "N", "N", "N", "N", "N", "Ga", "Ga", "Ga", "Ga", "Ga", "Ga", "Ga", "Ga", "N", "N", "N", "N", "N", "N", "N", "N", "Ga", "Ga", "Ga", "Ga", "Ga", "Ga", "Ga", "Ga", "N", "N", "N", "N", "N", "N", "N", "N", "Ga", "Ga", "Ga", "Ga", "Ga", "Ga", "Ga", "Ga", "N", "N", "N", "N", "N", "N", "N", "N", "Ga", "Ga", "Ga", "Ga", "Ga", "Ga", "Ga", "Ga", "N", "N", "N", "N", "N", "N", "N", "N", "Ga", "Ga", "Ga", "Ga", "Ga", "Ga", "Ga", "Ga", "N", "N", "N", "N", "N", "N", "N", "N", "Au", "Sn", "Sn", "Sn", "Sn", "Sn", "Sn", "Sn", "Au", "Au", "Au", "Au", "Au", "Au", "Sn", "Sn", "Sn", "Sn", "Sn", "Sn", "Au", "Au", "Au", "Au", "Au", "Au", "Sn", "Sn", "Sn", "Sn", "Sn", "Sn", "Au", "Au", "Au", "Au", "Au", "Au"], "cartesian_positions_angstrom": [[-4.87, 11.349, -15.744], [-0.707, 4.062, -15.8], [-2.806, 7.582, -15.7], [0.759, 7.434, -14.616], [-1.366, 10.812, -14.268], [2.711, 3.537, -14.368], [-1.274, 13.386, -13.257], [2.751, 6.156, -13.258], [0.146, 5.113, -13.246], [-3.606, 11.845, -13.151], [-1.56, 8.173, -13.227], [0.495, 2.362, -12.861], [0.831, 9.708, -12.939], [-3.2, 11.058, -10.743], [-0.003, 5.528, -10.739], [-1.578, 2.796, -10.774], [-6.349, 11.034, -10.745], [-3.219, 5.588, -10.752], [-4.738, 8.214, -10.753], [-1.603, 8.278, -10.71], [1.574, 2.748, -10.623], [3.193, 3.687, -10.118], [1.591, 6.482, -10.104], [-1.562, 11.934, -10.108], [-1.597, 6.436, -10.061], [-3.197, 9.22, -10.085], [-4.78, 11.954, -10.0], [-0.005, 3.704, -10.008], [-0.034, 9.18, -9.974], [1.592, 6.458, -8.13], [-1.583, 11.953, -8.13], [3.192, 3.687, -8.126], [-1.597, 6.441, -8.104], [-3.192, 9.208, -8.115], [-4.778, 11.958, -8.068], [-0.005, 3.694, -8.074], [-0.009, 9.197, -8.056], [-1.604, 13.796, -7.474], [3.178, 5.521, -7.472], [1.6, 2.767, -7.461], [-3.184, 5.519, -7.45], [0.005, 5.537, -7.458], [-3.175, 11.043, -7.46], [-4.78, 8.29, -7.457], [-1.613, 8.278, -7.45], [-4.783, 8.288, -5.506], [-3.183, 11.044, -5.508], [-3.186, 5.52, -5.503], [-1.602, 8.281, -5.503], [-1.599, 2.76, -5.514], [0.002, 5.529, -5.508], [-0.005, -0.004, -5.515], [1.597, 2.764, -5.508], [-1.594, 11.967, -4.868], [-4.784, 11.964, -4.877], [-0.001, 9.204, -4.872], [-3.19, 9.206, -4.865], [1.596, 6.442, -4.866], [-1.593, 6.442, -4.865], [3.19, 3.683, -4.87], [-0.002, 3.683, -4.875], [-1.594, 11.965, -2.917], [-4.783, 11.965, -2.917], [0.0, 9.204, -2.917], [-3.188, 9.204, -2.917], [1.594, 6.443, -2.917], [-1.594, 6.443, -2.917], [3.188, 3.682, -2.917], [0.0, 3.682, -2.917], [-4.783, 8.284, -2.277], [-3.188, 11.045, -2.277], [-3.188, 5.522, -2.277], [-1.594, 8.284, -2.277], [-1.594, 2.761, -2.277], [0.0, 5.522, -2.277], [0.0, 0.0, -2.277], [1.594, 2.761, -2.277], [-4.783, 8.284, -0.32], [-3.188, 11.045, -0.32], [-3.188, 5.522, -0.32], [-1.594, 8.284, -0.32], [-1.594, 2.761, -0.32], [0.0, 5.522, -0.32], [0.0, 0.0, -0.32], [1.594, 2.761, -0.32], [-1.594, 11.965, 0.32], [-4.783, 11.965, 0.32], [0.0, 9.204, 0.32], [-3.188, 9.204, 0.32], [1.594, 6.443, 0.32], [-1.594, 6.443, 0.32], [3.188, 3.682, 0.32], [0.0, 3.682, 0.32], [-1.594, 11.965, 2.277], [-4.783, 11.965, 2.277], [0.0, 9.204, 2.277], [-3.188, 9.204, 2.277], [1.594, 6.443, 2.277], [-1.594, 6.443, 2.277], [3.188, 3.682, 2.277], [0.0, 3.682, 2.277], [-4.783, 8.284, 2.917], [-3.188, 11.045, 2.917], [-3.188, 5.522, 2.917], [-1.594, 8.284, 2.917], [-1.594, 2.761, 2.917], [0.0, 5.522, 2.917], [0.0, 0.0, 2.917], [1.594, 2.761, 2.917], [-4.787, 8.282, 4.873], [-3.191, 11.043, 4.874], [-3.194, 5.523, 4.874], [-1.6, 8.282, 4.873], [-1.601, 2.761, 4.871], [-0.007, 5.524, 4.873], [-0.004, -0.002, 4.872], [1.589, 2.76, 4.87], [-1.596, 11.963, 5.507], [-4.786, 11.964, 5.501], [-0.006, 9.202, 5.51], [-3.192, 9.201, 5.508], [1.588, 6.444, 5.508], [-1.601, 6.444, 5.513], [3.183, 3.682, 5.499], [-0.005, 3.682, 5.501], [1.585, 0.917, 7.458], [3.18, 3.68, 7.452], [-3.195, 9.198, 7.466], [-1.601, 11.961, 7.465], [-0.013, 9.203, 7.468], [-0.01, 3.681, 7.454], [-1.607, 6.446, 7.472], [1.582, 6.444, 7.464], [-3.2, 11.038, 8.085], [-0.012, -0.0, 8.081], [-4.788, 8.277, 8.103], [1.583, 2.762, 8.082], [-1.602, 8.283, 8.118], [-1.604, 2.76, 8.084], [-3.203, 5.523, 8.106], [-0.014, 5.519, 8.094], [-3.192, 11.045, 10.046], [4.762, 2.748, 10.044], [-4.806, 8.29, 10.068], [1.584, 2.761, 10.038], [-1.612, 8.291, 10.087], [3.172, 5.514, 10.041], [1.567, 8.279, 10.064], [-0.011, 5.518, 10.05], [-1.613, 11.965, 10.636], [-4.799, 11.962, 10.645], [-3.204, 9.208, 10.704], [3.171, 3.68, 10.673], [-0.014, 3.674, 10.679], [-0.021, 9.204, 10.735], [1.581, 6.435, 10.67], [-1.611, 6.44, 10.688], [-1.579, 12.008, 12.855], [1.592, 0.922, 12.829], [-3.332, 9.326, 12.922], [-0.107, 3.597, 12.889], [-1.636, 6.259, 12.872], [3.163, 3.645, 12.907], [0.113, 9.367, 12.935], [1.56, 6.35, 12.907], [-3.037, 11.256, 15.274], [-5.533, 9.946, 15.434], [0.799, 4.108, 15.463], [-1.289, 8.091, 14.988], [3.456, 3.522, 15.809], [1.357, 6.865, 15.753], [1.138, 1.606, 16.48], [-1.292, 5.592, 16.346], [-3.446, 8.696, 16.676], [2.035, 4.867, 17.904], [-0.134, 8.681, 17.563], [-2.193, 12.034, 17.86], [-0.408, 6.054, 18.964], [-2.425, 9.562, 19.182], [1.83, 2.185, 19.109], [-2.788, 4.666, 19.177], [-4.828, 8.222, 19.407], [-0.549, 0.799, 19.205], [-0.423, 3.472, 20.302], [-2.504, 7.09, 20.574], [-4.687, 10.777, 20.547], [0.744, 6.592, 21.596], [-1.324, 10.22, 21.804], [2.906, 2.857, 21.666], [-1.392, 7.673, 23.163], [-3.565, 11.422, 23.073], [0.653, 4.093, 22.964], [-3.815, 6.301, 22.995], [-5.98, 10.044, 23.011], [-1.716, 2.68, 22.728]]}}], "notes_on_the_results": {"notes": ["the search could add or remove atoms at the chemical potentials given, as if from a reservoir, and the interface energy includes what that gained; had the two crystals been their only source, with pure elements left over, the same cells would give 1.37 J/m², or less if those elements reacted in turn"]}, "run_times": ["structure search with the learned potential PET-MAD, 2 runs (162 to 195 atoms): 825 to 846 s each on 16 vCPUs (AMD EPYC).", "r²SCAN relaxation in our DFT code, 2 runs (162 to 195 atoms): 202 to 478 s each on 16 vCPUs (AMD EPYC).", "r²SCAN single point in our DFT code (162 atoms): 1,456 s on 16 vCPUs (AMD EPYC).", "r²SCAN single point in our DFT code (195 atoms): 398 s on 16 vCPUs (AMD EPYC)."]}